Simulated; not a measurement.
{"formula": "Ba2CuAu6Bi", "space_group": "C2/m", "property": "orbital make-up of the electronic states", "method": {"name": "r²SCAN, with Löwdin's projections of the states", "program": "our DFT code", "known_error": "In our tests on 61 crystals, our DFT code and VASP agreed within 0.05 eV on a centre and 1 point on a share nine times in ten, but another choice of orbitals often changes a share by 10 to 60% of itself, and typically moves a centre by 0.1 eV, or by 0.3 for an early metal's d and 0.7 for a metal's p."}, "notes": ["Our DFT code projects the states on free atoms' orbitals, made orthogonal by Löwdin's method, and our own script averages over energy, so counts and shares are approximate.", "A shell's centre is the mean energy of the middle 80% of its filled states, over all its element's atoms, and its marks are the means around their 10% and 90% points. Its count includes its share of the bonds, so a formally empty shell has one too.", "Energies are from the Fermi level, and states are counted down to −12 eV, or −17 for Ba 5p, Bi 6s and Bi 6p. A shell may have gaps between its marks, so its centre is a mean and needn't be a level. Weight in a distant band can pull a mark far out, and the centre too.", "Densities of states are of both spins, and are converged to about 5%, except beside narrow peaks and in dips. Those at the Fermi level are averaged over about 0.1 eV, so beside a steep edge they take in its tail.", "The empty d shell of Ba is projected on for the shares, and not for the counts.", "The d shell of Ba is wide enough to take in part of the neighbours' states, so its weight at the Fermi level can be too high.", "These states are calculated without spin–orbit coupling, which would split Au 5d, Ba 5p and Bi 6p."], "caution": "Some of these results are doubtful; see the notes after them.", "structure": {"cell": {"a": 13.789, "b": 5.592, "c": 9.461, "beta": 134.66}, "sites": [["Ba", "4i", 0.2485, 0, 0.7865], ["Cu", "2a", 0, 0, 0], ["Au", "4i", 0.242, 0, 0.3967], ["Au", "8j", 0.0061, 0.2506, 0.2321], ["Bi", "2d", 0, 0.5, 0.5]], "relaxed_in": "r²SCAN", "starting_structure": "a calculated one from the Alexandria database"}, "values": {"filled_shells": {"Ba 5p": {"electrons_per_atom": 6.0, "centre_eV": -13.97, "lower_mark_eV": -14.0, "upper_mark_eV": -13.8}, "Cu 3d": {"electrons_per_atom": 9.8, "centre_eV": -2.51, "lower_mark_eV": -4.3, "upper_mark_eV": -1.9}, "Au 5d": {"electrons_per_atom": 9.8, "centre_eV": -4.44, "lower_mark_eV": -5.8, "upper_mark_eV": -3.0}, "Bi 6s": {"electrons_per_atom": 1.9, "centre_eV": -11.0, "lower_mark_eV": -11.7, "upper_mark_eV": -4.3}, "Bi 6p": {"electrons_per_atom": 3.9, "centre_eV": -2.84, "lower_mark_eV": -6.3, "upper_mark_eV": -0.6}}, "states_at_the_fermi_level_per_eV_per_atom": 0.34, "mean_states_per_eV_per_atom_in_ranges_from_the_fermi_level": {"−1.5 to 0 eV": 0.37, "−0.3 to 0 eV": 0.31, "0 to 0.3 eV": 0.32, "0 to 1.5 eV": 0.43}, "shares_at_the_fermi_level_percent": {"Ba 5d": 24, "Bi 6p": 17, "Au 5d": 10, "Cu 3d": 3, "Bi 6s": 1, "the rest": 44}, "states_at_the_fermi_level_per_eV_per_atom_of_its_element": {"Ba 5d": 0.4, "Cu 3d": 0.11, "Au 5d": 0.059, "Bi 6s": 0.035, "Bi 6p": 0.59}}, "ground_state": {"method": "r²SCAN", "program": "our DFT code", "energy_above_hull_meV_per_atom": 122, "magnetic_order": "none"}, "notes_on_the_results": {"notes": ["Within 1.5 eV of the Fermi level the density of states, per eV and atom and averaged over about 0.1 eV, is highest (0.53) at −1.45 eV. Within 1.5 eV of the Fermi level it is lowest (0.29) at −0.30 eV.", "The rest of the states lies in shells that aren't named, such as most elements' outer s, or in no orbital, as between the atoms. At the Fermi level it is so large that the named shells are a poor description. Most metals' empty p shells aren't projected on, so their neighbours' counts and shares take in part of that weight."]}, "run_times": {"this_property": ["Our DFT code, r²SCAN single point with density of states, 2 runs (10 atoms, 7×7×7 k-mesh, 14×14×14 k-mesh for the density of states): 3.3 to 3.5 min each on 16 vCPUs (Intel Xeon).", "Of these, the runs added for the analysis of the shells (methods run: r²SCAN) used 53 vCPU-minutes.", "Of these, the runs added for the analysis of the Fermi level (methods run: r²SCAN) used 56 vCPU-minutes.", "A calculation may also rest on runs that weren't added for it."]}}